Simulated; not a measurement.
{"formula": "Y6CoZn", "space_group": "I4/mmm", "property": "altermagnetism and spin splitting", "method": {"name": "r²SCAN", "program": "dft", "known_error": "Its classing of a given order agreed with a second analysis for all 137 antiferromagnets in our tests, so it is as sure as the calculated order and structure."}, "notes": ["In the calculated order, spins are opposed in half of the Co–Co pairs at 4.99 Å and in all at 7.06 Å. The real crystal's pattern can be another.", "The remaining notes are on the crystal's structure and ground state.", "r²SCAN puts the magnetic metals Cr, Fe and Co too low in energy beside many of their compounds, so one that has been made can seem unstable, most of all where that element is among its competing phases.", "A non-collinear magnetic order, of which none was calculated, may be lower.", "r²SCAN can give a metal moments that are too large, or that the real one lacks, and can choose the wrong order."], "caution": "The crystal's structure or ground state is in some doubt; see the notes after the results.", "values": {"is_altermagnet": false, "largest_spin_moment_within_a_sphere_μB": 1.63}, "structure": {"cell": {"a": 4.99, "c": 17.754}, "sites": [["Y", "4e", 0, 0, 0.2505], ["Y", "8g", 0, 0.5, 0.0954], ["Co", "2a", 0, 0, 0], ["Zn", "2b", 0, 0, 0.5]], "relaxed_in": "r²SCAN", "starting_structure": "a calculated one from the Alexandria database"}, "ground_state": {"method": "r²SCAN", "program": "dft", "energy_above_hull_meV_per_atom": 54, "magnetic_order": "antiferromagnetic"}, "notes_on_the_results": {"notes": ["It isn't an altermagnet, since a translation takes one spin's atoms to the other's, which makes the two spins' bands the same at every k-point. None of the orders that were searched is one.", "The remaining notes are on the crystal's structure and ground state.", "In its magnetic order, a distortion strains the crystal by up to 0.5% and shifts atoms by up to 0.05 Å, which is averaged out in the structure that is given."]}}